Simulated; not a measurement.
{"formula": "LaInOSe2", "space_group": "Aem2", "property": "Pockels effect", "method": {"name": "r²SCAN perturbation theory for χ⁽²⁾, the Raman tensors, the Born charges and the vibrations at Γ, in a clamped cell at 0 K and at low optical frequency", "program": "The DFT code, with our own scripts for combining those by Veithen, Gonze and Ghosez's formula", "known_error": "In our tests of χ⁽²⁾, from which the electrons' part follows, on CdTe, ZnGeP₂, GaAs and ZnO, whose gaps in r²SCAN are under 1.5 eV, the largest entries were 1.2, 1.2, 1.35 and 3.2 times those measured with infrared light (ZnO's by Zu et al., arXiv:2304.14532), and a smaller entry was far rougher."}, "notes": ["The electrons' response keeps r²SCAN's own gap, which is about 1.3 eV on its k-mesh, though a mesh can miss the band edges. The electrons' part of r doesn't rest on the vibrations, and is given for its own best directions.", "The remaining notes are on the crystal's structure and ground state.", "The gap in r²SCAN is typically 20 to 30% too narrow, by our tests."], "caution": "Some of these results are doubtful; see the notes after them.", "structure": {"cell": {"a": 13.417, "b": 5.831, "c": 5.927}, "sites": [["La", "4c", 0.0899, 0.25, 0], ["In", "4c", 0.3907, 0.25, 0.4379], ["O", "4a", 0, 0, 0.2483], ["Se", "4c", 0.2059, 0.25, 0.5009], ["Se", "4c", 0.4134, 0.25, 0.9843]], "relaxed_in": "r²SCAN", "starting_structure": "a guess, made by putting other elements into another crystal's structure, and relaxing or resizing it with learned potentials"}, "values": {"largest_r_pm_per_V": null, "largest_n3r_pm_per_V": null, "largest_n3r_over_the_permittivity_along_the_field_pm_per_V": null, "largest_electrons_part_pm_per_V": 0.74, "refractive_indices_for_light_polarised": {"along a": 2.695, "along b": 2.744, "along c": 2.672}}, "ground_state": {"method": "r²SCAN", "program": "dft", "energy_above_hull_meV_per_atom": 0, "magnetic_order": "none"}, "notes_on_the_results": {"notes": ["No r is given. A vibration at Γ is imaginary, at 41i cm⁻¹, so in r²SCAN the crystal would distort, unless zero-point motion or heat holds it. The ions' response is given only at a minimum. That vibration's kinetic energy is 71% In and 22% Se. Moving the atoms along the vibration at 41i cm⁻¹ would lower the space group to Pc."]}, "run_times": {"this_property": ["r²SCAN DFPT Raman tensors and χ⁽²⁾ with their ground state (10 atoms, 72 k-points, 192-point k-mesh for the density and further k-points of its own for the field's response): 8.6 min on 16 vCPUs (AMD EPYC).", "r²SCAN DFPT Γ-point phonons, permittivity and Born charges with their ground state (10 atoms, 120 k-points, further k-points of its own for the field's response): 82 s on 16 vCPUs (AMD EPYC).", "Together these used 2.7 vCPU-hours."]}}